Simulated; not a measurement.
{"formula": "HgCdTe2", "space_group": "Cm", "property": "surface energy and band edges", "of": {"face": "(2 0 -1)", "terminations": ["Te, with Cd at 0.36 Å, Te at 1.49 Å and Cd at 1.86 Å beneath it as cut", "Hg, with Te at 0.38 Å and Hg at 1.49 Å beneath it as cut"]}, "method": {"name": "r²SCAN+rVV10 on a slab", "program": "dft"}, "notes": ["The cut breaks 4.3 Hg–Te (2.83 Å) and 2.2 Cd–Te (2.82 Å) bonds per nm², for the two new faces together.", "The slab's two sides differ, so its energy and stress are their means, and any pair of numbers is in the order of the terminations.", "The slab is bare and stoichiometric. A learned potential (PET-OMat) chose its cut.", "The values leave out spin–orbit coupling.", "The remaining notes are on the crystal's structure and ground state.", "The ground state's two gaps alone don't show whether spin–orbit coupling has inverted the bands.", "With spin–orbit coupling a gap in r²SCAN+rVV10 is usually too narrow, unless the bands are inverted, so it needn't be nearer the real one than the gap without."], "caution": "Some of these results are doubtful; see the notes after them.", "values": {"mean_surface_energy_J_per_m2": null, "ionisation_energy_eV": null, "electron_affinity_eV": null}, "structure": {"cell": {"a": 15.299, "b": 4.614, "c": 7.979, "beta": 100.05}, "sites": [["Hg", "2a", 0, 0, 0], ["Hg", "2a", 0.25, 0, 0.7497], ["Cd", "2a", 0.5001, 0, 0.4996], ["Cd", "2a", 0.7501, 0, 0.2491], ["Te", "2a", 0.1878, 0, 0.0629], ["Te", "2a", 0.4376, 0, 0.812], ["Te", "2a", 0.6872, 0, 0.5613], ["Te", "2a", 0.9374, 0, 0.3134]], "relaxed_in": "r²SCAN+rVV10", "starting_structure": "a calculated one from the Alexandria database", "slab": {"atoms": 32, "thickness_A": 23.9, "surface_cell": {"a": 4.61, "b": 10.31, "gamma": 77.1}}}, "ground_state": {"method": "r²SCAN+rVV10", "program": "dft", "energy_above_hull_meV_per_atom": 5, "magnetic_order": "none"}, "notes_on_the_results": {"notes": ["As cut, the slab seems to have an electric field inside, from a polar cut or from charge that passes between its sides, and it wasn't relaxed. Another termination of this face needn't have one. Such a field tilts a slab's levels, and makes its energy depend on its thickness. So its figures are unreliable, and none is given as a value.", "The remaining notes are on the crystal's structure and ground state.", "In r²SCAN+rVV10, a gap as narrow as this crystal's is often half the real one, or less."], "on_the_method": {"known_error": "None applies, since it gives no value."}}, "run_times": {"this_property": ["The learned potential PET-OMat, first guess at the structure, which DFT may not use (8 atoms): 10 s on 4 vCPUs (Intel Xeon).", "The learned potential PET-OMat, screening and relaxations of candidate slabs, 4 runs (at most 128 atoms): from 28 s (1 face) to 2.8 min (16 faces) on 16 vCPUs, summing to 4.5 min.", "r²SCAN+rVV10 relaxation in a fixed cell, 9 runs (cell with vacuum): from 38 s (16 atoms, 15 k-points, 6 steps) to 3.7 min (64 atoms, 5 k-points, 8 steps) on 16 vCPUs (AMD EPYC), summing to 15 min.", "r²SCAN+rVV10 single point, 28 runs: from 17 s (8 atoms, 210 k-points) to 4.5 min (64 atoms, 36 k-points, cell with vacuum) on 16 vCPUs, summing to 44 min.", "r²SCAN+rVV10 single point, 4 runs: from 25 s (8 atoms, 120 k-points) to 42 s (16 atoms, 15 k-points, cell with vacuum) on 4 vCPUs (AMD EPYC), summing to 2.2 min.", "r²SCAN+rVV10 single point with band energies, 3 runs (64 atoms, cell with vacuum): from 3.6 min (14 k-points, bands at 13 k-points) to 4.5 min (8 k-points, bands at 17 k-points) on 16 vCPUs (AMD EPYC), summing to 12 min.", "r²SCAN+rVV10 single point with band energies, 2 runs (8 atoms, bands at 1 k-point): 14 s (64 k-points) and 17 s (80 k-points) on 4 vCPUs (AMD EPYC).", "HSE06 single point (8 atoms, 64 k-points): 17 s on 16 vCPUs (AMD EPYC).", "HSE06 single point, 2 runs (40 atoms, cell with vacuum): 30 min (6 k-points) and 36 min (4 k-points) on 32 vCPUs (AMD EPYC).", "HSE06 single point, 2 runs (cell with vacuum): 15 min (16 atoms, 15 k-points) and 75 min (40 atoms, 4 k-points) on 16 vCPUs (AMD EPYC).", "Together these used 80 vCPU-hours.", "These runs were for 7 cuts of its faces together."]}}